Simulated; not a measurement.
{"formula": "Tl2CO3", "space_group": "C2/m", "property": "Seebeck coefficient against doping and temperature", "of": {"carriers": "electrons"}, "method": {"name": "Boltzmann equation at a constant relaxation time, on r²SCAN's bands with spin–orbit coupling and without rVV10", "program": "The DFT code and BoltzTraP2 26.3.1", "known_error": "In our only tests with gaps over 1 eV in r²SCAN, on three oxides and TiCoSb, whose gaps reach 2.2 eV, it fell short of all 14 measured coefficients, typically by a third."}, "notes": ["BoltzTraP2 interpolated the bands from 579 k-points that symmetry leaves distinct, and misses further points near the edges by about 1 meV.", "Each mass is that of one parabolic band with as many electrons and the same conductivity or Seebeck coefficient.", "The values without an axis are for grains of all orientations side by side. In so low a symmetry the axes are the conductivity's principal ones, which are found anew at each doping and temperature.", "While one sign of carrier conducts, the coefficient depends on how the relaxation time changes with energy, and not on its length. The second set of values has scattering in proportion to the density of states, which in doped crystals missed measurements by more, nearly always falling short, and sometimes had the wrong sign.", "Doping only moves the Fermi level in the static crystal's bands, which is crude at 10²¹ per cm³. Phonon drag and polarons are left out, and whether the crystal can be so doped or so heated isn't calculated.", "The remaining notes are on the crystal's structure and ground state.", "The gap in r²SCAN+rVV10 is typically 20 to 30% too narrow, by our tests.", "With spin–orbit coupling a gap in r²SCAN+rVV10 is usually too narrow, so it needn't be nearer the real one than the gap without."], "caution": "Some of these results are doubtful; see the notes after them.", "values": {"net_doping_per_cm3": [1e+18, 1e+19, 1e+20, 1e+21], "seebeck_coefficient_microvolt_per_K": {"300 K": [-499, -303, -128, -49], "600 K": [-598, -401, -214, -89], "900 K": [-667, -470, -278, -124]}, "seebeck_coefficient_with_scattering_by_density_of_states_microvolt_per_K": {"300 K": [-445, -252, -87, 17], "600 K": [-533, -336, -148, -1], "900 K": [-586, -389, -195, -31]}, "seebeck_coefficient_by_axis_microvolt_per_K": {"best conducting": {"300 K": [-499, -303, -128, -52], "600 K": [-599, -402, -215, -90], "900 K": [-668, -470, -278, -122]}, "second": {"300 K": [-499, -303, -129, -46], "600 K": [-598, -401, -214, -90], "900 K": [-669, -471, -280, -130]}, "third": {"300 K": [-498, -303, -128, -47], "600 K": [-597, -400, -212, -84], "900 K": [-663, -465, -273, -116]}}, "conductivity_over_relaxation_time_1e18_per_ohm_m_s": {"300 K": [0.045, 0.45, 4.4, 33], "600 K": [0.041, 0.41, 4.0, 30], "900 K": [0.035, 0.35, 3.4, 26]}, "conductivity_over_relaxation_time_by_axis_1e18_per_ohm_m_s": {"best conducting": {"300 K": [0.058, 0.58, 5.5, 43], "600 K": [0.053, 0.53, 5.1, 39], "900 K": [0.045, 0.45, 4.3, 33]}, "second": {"300 K": [0.057, 0.57, 5.5, 41], "600 K": [0.052, 0.52, 5.0, 37], "900 K": [0.044, 0.44, 4.3, 33]}, "third": {"300 K": [0.021, 0.21, 2.0, 15], "600 K": [0.019, 0.19, 1.9, 14], "900 K": [0.016, 0.16, 1.6, 12]}}, "fermi_level_above_the_conduction_band_bottom_eV": {"300 K": [-0.09, -0.02, 0.06, 0.27], "600 K": [-0.23, -0.11, 0.03, 0.24], "900 K": [-0.41, -0.23, -0.04, 0.21]}, "conductivity_mass_in_electron_masses": {"300 K": [0.62, 0.62, 0.65, 0.85], "600 K": [0.68, 0.68, 0.71, 0.95], "900 K": [0.8, 0.81, 0.83, 1.1]}, "seebeck_mass_in_electron_masses": {"300 K": [1.0, 1.0, 1.1, 1.6], "600 K": [1.1, 1.1, 1.2, 1.6], "900 K": [1.3, 1.3, 1.3, 1.6]}, "highest_power_factor_over_relaxation_time_1e10_W_per_m_K2_s": {"300 K": 7.9, "600 K": 24, "900 K": 40}, "doping_at_that_power_factor_per_cm3": {"300 K": 1e+21, "600 K": 8e+20, "900 K": 8e+20}, "seebeck_coefficient_at_that_power_factor_microvolt_per_K": {"300 K": -49, "600 K": -98, "900 K": -139}, "with_a_coefficient_of_at_least_100_microvolt_per_K": {"highest_power_factor_over_relaxation_time_1e10_W_per_m_K2_s": {"300 K": 7.2, "600 K": 24}, "doping_at_that_power_factor_per_cm3": {"300 K": 1e+20, "600 K": 7e+20}, "seebeck_coefficient_at_that_power_factor_microvolt_per_K": {"300 K": -131, "600 K": -100}}, "gap_of_these_bands_eV": 2.95}, "structure": {"cell": {"a": 12.233, "b": 5.34, "c": 7.462, "beta": 122.83}, "sites": [["Tl", "4i", 0.0825, 0, 0.3056], ["Tl", "4i", 0.3652, 0, 0.2401], ["C", "4i", 0.3386, 0, 0.8064], ["O", "4i", 0.3333, 0, 0.6302], ["O", "8j", 0.1582, 0.2906, 0.103]], "relaxed_in": "r²SCAN+rVV10", "starting_structure": "a calculated one from the Materials Project"}, "ground_state": {"method": "r²SCAN+rVV10", "program": "dft", "energy_above_hull_meV_per_atom": 0, "magnetic_order": "none"}, "notes_on_the_results": {"notes": ["The bands have a gap of 2.95 eV, against a gap of 3.08 eV without spin–orbit coupling.", "Within 0.3 eV of their bottom, the conduction bands have minima at a point near k = (1, 0.21, 0) (2 valleys), at Γ (one valley, 0.20 eV higher) and at a point near k = (1.06, 0.39, −0.42) (4 valleys, 0.26 eV higher). Here k is in the reciprocal axes of the conventional cell. Valleys with a barrier of under 15 meV between them count as one.", "The highest power factor is sought among the dopings of 10¹⁷ to 10²¹ per cm³ that give the coefficient the carriers' own sign, and leave the Fermi level within 0.5 eV of the gap. At 300 K it is still rising at one of those limits. At 300 and 600 K its coefficient is under 100 μV/K in size, so the carriers' own conduction of heat would leave a poor thermoelectric."]}, "run_times": {"this_property": ["r²SCAN single point, 2 runs (12 atoms): 6 s (45 k-points) and 13 s (192 k-points) on 4 vCPUs (AMD EPYC).", "r²SCAN single point with band energies, 3 runs (12 atoms, 45 k-points): from 10 s (bands at 38 k-points) to 19 s (bands at 79 k-points) on 4 vCPUs (AMD EPYC), summing to 39 s.", "r²SCAN+SOC single point with band energies, 3 runs (12 atoms, 45 k-points): from 16 s (bands at 57 k-points) to 69 s (bands at 299 k-points) on 16 vCPUs (Intel Xeon), summing to 2.3 min.", "BoltzTraP2, band interpolation and Boltzmann transport (12 atoms, 8 bands, 579 irreducible k-points): 7 s on 4 vCPUs (Intel Xeon).", "BoltzTraP2, band interpolation and search for valleys (12 atoms, 8 bands, 579 irreducible k-points): 4 s on 4 vCPUs (Intel Xeon).", "Together these used 42 vCPU-minutes."]}}